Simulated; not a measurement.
{"formula": "CeHf3O8", "space_group": "P1", "property": "point defect", "of": {"defect": "Al on Hf's site", "site": ["Hf", "1a", 0.4815, 0.5132, 0.9538]}, "method": {"name": "r²SCAN supercell at one k-point, searched from several starting structures in PBEsol, relaxed in VASP, given its energies by single points in our DFT code, corrected for its size, and set against HSE06's band edges", "program": "VASP 6.6.1 for the supercells' structures, with our DFT code for their energies, our DFT code for the band edges and the permittivity, and pydefect 0.10.1 for the correction", "known_error": "Twenty-four acceptors' levels were 0.26 eV from measured ones on average, and mostly too deep; formation energies were 0.5 eV off for Schottky and Frenkel pairs, nearly all in halides, and a like calculation of neutral oxygen vacancies was 0.8 eV off. All those tests but the oxygen vacancies' had VASP's energies for the supercells, and not our DFT code's. The cells weren't relaxed again in our DFT code, which would usually change the energies only slightly. A capture's relaxation and emission peak are more sensitive to that."}, "notes": ["This Al has no valence electron left to give once the defect's charge is −1, so at +3 the further holes are on the host's atoms, some of which may have formed a new bond. Only the nearest neighbours are listed, so longer bonds may be left out. HSE06 often makes so wide a gap too narrow, by a few tenths of an eV or, in the widest, by over 2 eV, so levels may lie further from one edge or both than is given, and one just inside the true gap may be missed. The edges' error also passes into the formation energies of charged states, and of those with a shallow or localised carrier.", "The remaining notes are on the crystal's structure and ground state.", "The gap in r²SCAN is typically 20 to 30% too narrow, by our tests.", "With spin–orbit coupling a gap in r²SCAN is usually too narrow, so it needn't be nearer the real one than the gap without."], "caution": "Some of these results are doubtful; see the notes after them.", "structure": {"cell": {"a": 5.154, "b": 5.175, "c": 5.311, "alpha": 91.42, "beta": 90.39, "gamma": 91.58}, "sites": [["Ce", "1a", 0, 0, 0], ["Hf", "1a", 0.0246, 0.5139, 0.4563], ["Hf", "1a", 0.4815, 0.5132, 0.9538], ["Hf", "1a", 0.4838, 0.0194, 0.513], ["O", "1a", 0.2192, 0.2694, 0.705], ["O", "1a", 0.244, 0.7559, 0.74], ["O", "1a", 0.2951, 0.7592, 0.2535], ["O", "1a", 0.2996, 0.2706, 0.2233], ["O", "1a", 0.6626, 0.1782, 0.8456], ["O", "1a", 0.7218, 0.6904, 0.6495], ["O", "1a", 0.8116, 0.6293, 0.1434], ["O", "1a", 0.8166, 0.1615, 0.365]], "relaxed_in": "r²SCAN", "starting_structure": "an ordered model of a disordered alloy, made by putting other elements into a structure from the Materials Project or the Crystallography Open Database and relaxing it with the learned potential PET-OMat"}, "values": {"host_band_gap_eV": 3.66, "stable_charges": null, "transition_levels": [{"charges": "+3/-1", "above_valence_band_eV": null, "below_conduction_band_eV": null}], "formation_energy_with_fermi_level_at_valence_band_top_eV": {"+3": null, "+2": null, "+1": null, "0": 2.57, "-1": 3.51}, "formation_energy_with_fermi_level_in_mid_gap_eV": 1.68, "growth_for_these_energies": {"favours_the_defect": "most", "chemical_potentials_from_elements_at_0_K_eV": {"Al": -6.62, "Hf": -9.21}, "in_equilibrium_with": ["the phases into which the crystal would decompose, in its place", "O₂ gas at 1000 K and 1 bar", "solid CeO₂ from the Materials Project", "solid Al₂O₃ from the Materials Project"]}, "capture_of_a_carrier": {"charge_before": 0, "captures": "electron", "zero_phonon_line_eV": 2.71, "relaxation_energy_eV": 0.91, "mean_phonon_energy_meV": 48, "huang_rhys_factor": 18.9, "classical_barrier_to_nonradiative_capture_eV": 0.9, "emission_peak_if_radiative_eV": 1.81, "emission_width_at_300_K_eV": 0.57}}, "ground_state": {"method": "r²SCAN", "program": "our DFT code", "energy_above_hull_meV_per_atom": 56, "magnetic_order": "none"}, "notes_on_the_results": {"notes": ["Charges from +3 to −1 were calculated, in a supercell of 96 atoms whose images lie 10.6 Å apart. There, at one mean-value k-point, away from Γ, VASP relaxed 16 defect structures with PBEsol, and then, with r²SCAN, the best at each charge that the defect held. A relaxation stops, often at its first step in the second functional, once it is predicted to gain under 4 meV more in the first or 8 meV in the second, and that gain is counted. One that runs out of steps may have up to 50 meV left. The size correction (after Kumagai and Oba) uses a static permittivity of 25 to 32 by axis. Of three sites it is on the one that is lowest at a charge of −1, by 0.07 and 0.26 eV in PBEsol. Its other charges were started only there, and on another site its levels may differ.", "Aligned by the mean electrostatic potential, HSE06's valence-band top lies 0.66 eV below r²SCAN's, and its conduction-band bottom 0.85 eV above r²SCAN's, whose gap is 2.15 eV with the supercell's settings. These values leave out spin–orbit coupling, which narrows the ground state's gap by 0.12 eV. Unless it is said below, a deep level stays put while those edges move, so its depth changes by that edge's shift.", "The formation energies and levels are from single points in our DFT code with r²SCAN, at the same k-point, on the structures that VASP relaxed: the perfect cell's and the defect's at charges of +3, +2, +1, 0 and −1, and also as the trapped hole distorts it. The elements' energies are our DFT code's too, as the chemical potentials are. The structures, the spins, the orbitals that decide which states count and the relaxation that follows a capture are VASP's. So are r²SCAN's own gap and band edges above, and the energy by which the perfect crystal traps a carrier, which therefore compares only roughly with the energies here.", "At a charge of −1, it has 5 O at 1.85 to 2.27 Å, where Hf had 7 O at 2.04 to 2.25 Å, and lies 0.3 Å off the site. At a charge of +3, it has 6 O at 1.83 to 2.02 Å, where Hf had 7 O at 2.04 to 2.25 Å, and lies 0.4 Å off the site, and 2 O atoms have moved 1.2 to 1.4 Å off their sites.", "At a charge of +1 it or the atoms near it can rearrange, but the best such structure that was found didn't come out stable: it has 6 O at 1.83 to 2.05 Å, where Hf had 7 O at 2.04 to 2.25 Å, and lies 0.4 Å off the site, and one O atom has moved 1.2 Å off its site.", "These energies put the crystal 56 meV per atom above its competing phases of other formulas, so it is taken as level with them, which narrows the chemical potentials' range or fixes them.", "At a charge of 0 the defect can capture an electron from the conduction-band bottom, which frees 2.71 eV. The atoms then move, by 3.1 amu^½ Å in mass-weighted distance, and give 0.91 eV to phonons, so the emission peaks at 1.81 eV. Of that relaxation, 0.25 eV is the correction for the cell's size, mostly for the ions' polarisation beyond it. The motion and its forces are only those within the cell. By the forces that set off that motion, the phonons' mean energy is 48 meV, and so the Huang–Rhys factor is 19. That makes the band 0.49 eV wide at half its height in the cold, and 0.57 eV at 300 K. The two states' parabolas cross 0.90 eV up, which is the classical barrier to capture without light. Any error in HSE06's gap passes into these energies. This capture is at the level (0/−1), 0.95 eV above the valence-band top and 2.71 eV below the conduction-band bottom. That isn't among the levels above, since the state at a charge of 0 misses being stable by 0.11 eV where it comes nearest. In that state, with one unpaired electron and 73% of the atoms' spin on two O, it has 5 O at 1.83 to 2.23 Å, where Hf had 7 O at 2.04 to 2.25 Å, and lies 0.3 Å off the site. Stiff modes rule the phonons' mean energy, so the Huang–Rhys factor is a lower bound. The electron is taken from its band's edge, though by this method it first traps itself in this crystal, by 0.61 eV, which would lower the zero-phonon line by as much. In our tests in GaN, this method's emission peaks were 0.15 to 0.9 eV too low.", "Much of the conduction-band bottom lies on Ce, whose 4f levels r²SCAN misplaces, so the defect's levels are less sure than usual.", "O₂ is taken as no richer than at 1000 K and 1 bar, and all else is at 0 K. With the Fermi level near enough to the valence-band top, or less than 0.14 eV below the conduction-band bottom, its energy is below zero, so it would form until it had pushed the Fermi level back. No growth is in equilibrium with so unstable a crystal. Its own atoms' chemical potentials are on average 0.06 eV higher than those that are used, and one element's may be several times that, which would shift the formation energies, but not the levels.", "With two or more holes, this defect may have a lower structure than the search found, since two O atoms can then bond, and not every pair was tried. So the values that this is likeliest to change aren't given, and the others are for the structures that were found."]}, "run_times": {"this_property": ["Our DFT code, r²SCAN single point, 8 runs: from 21 s (12 atoms, 72 k-points) to 18 min (96 atoms, 1 k-point, spin-polarised, charged cell) on 4 vCPUs, summing to 54 min.", "Our DFT code, HSE06 single point with band energies (12 atoms, 72 k-points, bands at 3 k-points): 1.7 min on 16 vCPUs (AMD EPYC).", "Our DFT code, r²SCAN single point with band energies, 2 runs (12 atoms, 128 k-points): 43 s (bands at 4 k-points) and 1.7 min (bands at 18 k-points) on 4 vCPUs.", "Our DFT code, r²SCAN DFPT Γ-point phonons, permittivity and Born charges with their ground state (12 atoms, 108 k-points, 144-point k-mesh for the field's response in a reduced basis): 17 min on 16 vCPUs (AMD EPYC).", "pydefect, finite-size charge corrections, 31 runs: 2 to 4 s each on 4 vCPUs, summing to 76 s.", "Its runs, timed or not, include those on the perfect crystal, and any on an element, but not those behind its hull of competing phases."]}}